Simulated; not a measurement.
{"formula": "ScRuCu2", "space_group": "P4/mmm", "property": "plasma frequency and Fermi velocity", "method": {"name": "r²SCAN", "program": "The DFT code and BoltzTraP2 26.3.1", "known_error": "In our tests on 28 metals, its plasma frequencies missed the measured ones by 13% in the median and were mostly too high, most of all in the magnets Fe and FeSn, at 1.7 and 2.6 times the measured."}, "notes": ["BoltzTraP2 interpolated the bands from 330 irreducible k-points. The sums over the Fermi surface are at 300 K, without spin–orbit coupling. The plasma frequency is Drude's, unscreened. All electrons are taken to have one mean free path λ, which isn't calculated. Correlations that make electrons heavier are left out.", "These are the figures of the magnetic order that is given, and can change much with that order.", "The remaining notes are on the crystal's structure and ground state.", "r²SCAN can give a metal moments that are too large, or that the real one lacks, and can choose the wrong order."], "caution": "The crystal's structure or ground state is in some doubt; see the notes after the results.", "values": {"plasma_frequency_eV": 3.82, "rms_fermi_velocity_1e5_m_per_s": 3.92, "resistivity_times_mean_free_path_1e-16_ohm_m2": 14.2, "lowest_plasma_frequency_eV": 3.8, "highest_plasma_frequency_eV": 3.86, "resistivity_times_mean_free_path_along_best_axis_1e-16_ohm_m2": 14.1, "resistivity_times_mean_free_path_along_worst_axis_1e-16_ohm_m2": 14.4, "spin_polarisation_of_current_percent": -8}, "structure": {"cell": {"a": 3.754, "c": 3.966}, "sites": [["Sc", "1a", 0, 0, 0], ["Ru", "1c", 0.5, 0.5, 0], ["Cu", "2e", 0, 0.5, 0.5]], "relaxed_in": "r²SCAN", "starting_structure": "a calculated one from the Alexandria database"}, "ground_state": {"method": "r²SCAN", "program": "dft", "energy_above_hull_meV_per_atom": 89, "magnetic_order": "ferromagnetic"}, "notes_on_the_results": {"notes": ["The plasma frequency is 3.80 eV in the ab plane and 3.86 along c, with a root mean square of 3.82.", "The resistivity times λ is 14.1 × 10⁻¹⁶ Ω m² in the ab plane and 14.4 along c, with a harmonic mean of 14.2.", "The mean plasma frequency is 2.60 eV for the majority spin and 2.80 eV for the minority spin, which add in squares. In these sums the two spins have 0.21 and 0.30 states per eV and atom, with root-mean-square velocities of 4.19 and 3.72 × 10⁵ m/s. With one relaxation time, the current's spin polarisation is 8%, in favour of the minority spin.", "The remaining notes are on the crystal's structure and ground state.", "The ground state leaves out spin–orbit coupling, which is strong on Ru, and can change or remove the moments, and with them the order and any gap."]}, "run_times": {"this_property": ["r²SCAN single point with band energies, 3 runs (4 atoms, 4,608 k-points, spin-polarised): from 10 s (bands at 135 k-points) to 20 s (bands at 320 k-points) on 16 vCPUs (Intel Xeon), summing to 47 s.", "BoltzTraP2, band interpolation and Boltzmann transport, 2 runs (4 atoms, 10 bands): 7 s (135 irreducible k-points) and 8 s (330 irreducible k-points) on 4 vCPUs (AMD EPYC).", "Together these used 14 vCPU-minutes."]}}